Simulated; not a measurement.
{"formula": "La3CSb", "space_group": "P6_3/mmc", "property": "Bader charges", "method": {"name": "r²SCAN+rVV10, with Bader's analysis of the density", "program": "our DFT code", "known_error": "In our tests on over 100 crystals, our DFT code's and VASP's mean charges of an element differed by 0.01 e in the median, and by about 0.3 e at most, in perchlorates, where our DFT code's match a calculation with all the electrons."}, "notes": ["A Bader charge is not an oxidation state: in a salt it's usually smaller, and in an alloy it also counts how the atoms share the space.", "Our own script averages the atoms' charges, and gives any maximum of the density on a bond between two like atoms of a non-metal or metalloid to those atoms.", "Electrons between the atoms, as in an electride, count as an atom's unless the density has a maximum there.", "The values leave out spin–orbit coupling."], "caution": "The crystal's structure or ground state is in some doubt; see the notes after the results.", "structure": {"cell": {"a": 7.074, "c": 6.229}, "sites": [["La", "6h", 0.8349, 0.6698, 0.25], ["C", "2a", 0, 0, 0], ["Sb", "2c", "1/3", "2/3", 0.25]], "relaxed_in": "r²SCAN+rVV10", "starting_structure": "a calculated one from the Alexandria database"}, "values": {"mean_charges_e": {"La": 1.24, "C": -1.86, "Sb": -1.85}, "mean_basin_volumes_Å3": {"La": 24.7, "C": 15.8, "Sb": 45.0}}, "ground_state": {"method": "r²SCAN+rVV10", "program": "our DFT code", "energy_above_hull_meV_per_atom": 0, "magnetic_order": "ferromagnetic", "kind_of_order_is_decided_in_this_method": false}, "notes_on_the_results": {"notes": ["The remaining notes are on the crystal's structure and ground state.", "The magnetic order is undecided, since a rougher run with opposed spins, which are slight within the atomic spheres, ended near or below parallel spins and wasn't followed up. DFT often gives a metal weak moments that the real one lacks, so this one's may not be real."]}, "run_times": {"this_property": ["Our DFT code, r²SCAN+rVV10 single point with Bader charges (10 atoms, 392 k-points, spin-polarised): 37 s on 16 vCPUs (AMD EPYC)."]}}